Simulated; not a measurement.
{"formula": "CuScSnSeS2", "space_group": "Cmcm", "property": "band gap under pressure", "method": {"name": "r²SCAN, from cells of slightly less and more volume with the shape and atoms relaxed, at 0 K", "program": "dft", "known_error": "In our tests of r²SCAN on nine mostly stiff crystals without moments, the gap's dE/d ln V was on average 1.0 eV from the measured one and its dE/dP 7 meV per GPa, though a soft crystal's error per GPa can be many times that."}, "notes": ["The slopes leave out spin–orbit coupling, which can change them.", "The remaining notes are on the crystal's structure and ground state.", "r²SCAN puts Cu's and Ag's filled d levels too high, so such a compound's gap is typically 0.6 to 1.1 eV too narrow, and can close."], "caution": "Some of these results are doubtful; see the notes after them.", "structure": {"cell": {"a": 3.803, "b": 12.922, "c": 10.065}, "sites": [["Cu", "4c", 0, 0.4658, 0.25], ["Sc", "4a", 0, 0, 0], ["Sn", "4c", 0, 0.7689, 0.25], ["Se", "4c", 0, 0.086, 0.25], ["S", "8f", 0, 0.3691, 0.0615]], "relaxed_in": "r²SCAN", "starting_structure": "a calculated one from the Open Quantum Materials Database"}, "values": {"gap_slope_with_pressure_meV_per_GPa": -42.5, "gap_slope_with_log_volume_eV": 2.43, "least_direct_gap_slope_with_log_volume_eV": -1.19, "hydrostatic_bulk_modulus_GPa": 57.2}, "ground_state": {"method": "r²SCAN", "program": "dft", "energy_above_hull_meV_per_atom": 102, "band_gap_eV": 0.81, "band_gap_with_spin_orbit_eV": 0.78, "magnetic_order": "none"}, "notes_on_the_results": {"notes": ["With 2% less and more volume (steps of 0.02 in ln V), and the shape and atoms relaxed, the pressure changes by +1.20 and −1.09 GPa, which is a bulk modulus of 57.2 GPa. Each 1% of volume changes a by 0.21%, b by 0.41% and c by 0.38%.", "The r²SCAN gap changes by −52 meV when squeezed and by +46 meV when stretched, so dE/d ln V is 2.43 eV and dE/dP is −42.5 meV per GPa.", "The least direct gap changes by +23 meV when squeezed and by −25 meV when stretched, so its dE/d ln V is −1.19 eV and its dE/dP is 20.8 meV per GPa.", "A small strain leads to a lower energy, so the structure may be unstable, and these results are for it with its symmetry kept."]}, "run_times": {"this_property": ["r²SCAN relaxation in a fixed cell, 6 runs (12 atoms, 160 k-points): from 7 s (1 step) to 41 s (5 steps) on 16 vCPUs, summing to 96 s.", "r²SCAN single point with band energies, 3 runs (12 atoms, 96 k-points, bands at 30 k-points): 22 s each on 4 vCPUs (Intel Xeon), summing to 66 s.", "Together these used 30 vCPU-minutes."]}}